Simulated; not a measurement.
{"formula": "Sr3GeCl2", "space_group": "Immm", "property": "Bader charges", "method": {"name": "r²SCAN+rVV10, with Bader's analysis of the density", "program": "our DFT code", "known_error": "In our tests on over 100 crystals, our DFT code's and VASP's mean charges of an element differed by 0.01 e in the median, and by about 0.3 e at most, in perchlorates, where our DFT code's match a calculation with all the electrons."}, "notes": ["A Bader charge is not an oxidation state: in a salt it's usually smaller, and in an alloy it also counts how the atoms share the space.", "Our own script averages the atoms' charges, and gives any maximum of the density on a bond between two like atoms of a non-metal or metalloid to those atoms."], "caution": "The crystal's structure or ground state is in some doubt; see the notes after the results.", "structure": {"cell": {"a": 4.535, "b": 6.142, "c": 13.213}, "sites": [["Sr", "2a", 0, 0, 0], ["Sr", "4i", 0, 0, 0.3465], ["Ge", "2d", 0.5, 0, 0.5], ["Cl", "4j", 0.5, 0, 0.1732]], "relaxed_in": "r²SCAN+rVV10", "starting_structure": "a calculated one, made by putting other elements into a structure from the Materials Project or the Crystallography Open Database and relaxing it with the learned potential PET-OMat"}, "values": {"mean_charges_e": {"Sr": 1.42, "Ge": -2.39, "Cl": -0.94}, "mean_basin_volumes_Å3": {"Sr": 21.3, "Ge": 50.6, "Cl": 34.8}}, "ground_state": {"method": "r²SCAN+rVV10", "program": "our DFT code", "energy_above_hull_meV_per_atom": 32, "magnetic_order": "none"}, "notes_on_the_results": {"notes": ["The remaining notes are on the crystal's structure and ground state.", "In r²SCAN+rVV10, a gap as narrow as this crystal's is often half the real one, or less."]}, "run_times": {"this_property": ["Our DFT code, r²SCAN+rVV10 single point with Bader charges (6 atoms, 480 k-points): 33 s on 4 vCPUs (Intel Xeon)."]}}